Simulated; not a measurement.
{"series": "CH2C(C)C(C)CH2*, on the clean faces of conductors", "what_changes": "the face", "about": "These values are gathered from the members' own records, and the series may have further members that aren't given here. A pair of members is compared in the methods that have both. The methods disagree on it if two put it in opposite orders, each by more than any stated margin, and it's otherwise too close to tell if one is within that margin. Signs are counted likewise. A percentage is null where the mean size is within the margin. Agreement between methods doesn't show that they're right.", "quantities": [{"quantity": "the energy of 6 CH4(g) → CH2C(C)C(C)CH2* + 10 H2(g), in eV", "methods_and_checks": ["Plane-wave PAW DFT. rev-vdW-DF2 made the structures and vibrations, from starts that learned potentials proposed, and r²SCAN+rVV10, optB88-vdW and RPBE are single points on those structures. optB88-vdW is close kin to rev-vdW-DF2, so their agreement shows little, and RPBE has no dispersion, so it binds large fragments too weakly. A star marks what is adsorbed. Each fragment is alone in its cell on a clean face, where a film that grows is crowded and rough. Energies are electronic, with no zero-point energy unless they say so. Against 9 binding energies of H, O and small molecules on Ru, Rh and Ir, derived from measurements, the mean absolute error was 0.33 eV (29% of the mean size) in rev-vdW-DF2, 0.49 (43%) in r²SCAN+rVV10, 0.33 (29%) in optB88-vdW and 0.29 (25%) in RPBE. In rev-vdW-DF2, all of them were too strong. RPBE's error is mostly that of NH₃ and two alkanes, which it binds too weakly or not at all. In rev-vdW-DF2, 7 differences between them of over 0.2 eV (0.61 on average) were 25% off, and 100% had the right sign. So rev-vdW-DF2 missed our pass mark (0.2 eV and 25%, with differences under 50% off and 85% right in sign). Trends between faces are barely tested. No measured case had a halogen, a precursor or a large ligand, or was on Mo or a compound."], "members": [{"member": "Ru(0001)", "rev-vdW-DF2": 5.29, "r²SCAN+rVV10": 5.85, "optB88-vdW": 5.5, "RPBE": 7.51}, {"member": "Ru(10-15)", "rev-vdW-DF2": 4.71, "r²SCAN+rVV10": 5.31, "optB88-vdW": 4.98, "RPBE": 7.07}, {"member": "RuAl(110)", "rev-vdW-DF2": 6.42, "r²SCAN+rVV10": 7.03, "optB88-vdW": 6.6, "RPBE": 8.4}], "agreement": {"margin": 0.05, "all methods but RPBE": {"on_each_member's_sign": {"agree": 3, "disagree": 0}, "on_each_pair's_order": {"agree": 3, "disagree": 0}}, "all methods": {"on_each_member's_sign": {"agree": 3, "disagree": 0}, "on_each_pair's_order": {"agree": 3, "disagree": 0}}, "r²SCAN+rVV10 against rev-vdW-DF2": {"on_each_member's_sign": {"agree": 3, "disagree": 0}, "on_each_pair's_order": {"agree": 3, "disagree": 0}, "mean_difference": 0.59, "mean_absolute_difference_as_percent_of_the_mean_size": 10.8, "mean_absolute_difference_in_changes_between_members_as_percent_of_their_mean_size": 2.9}, "optB88-vdW against rev-vdW-DF2": {"on_each_member's_sign": {"agree": 3, "disagree": 0}, "on_each_pair's_order": {"agree": 3, "disagree": 0}, "mean_difference": 0.22, "mean_absolute_difference_as_percent_of_the_mean_size": 4.0, "mean_absolute_difference_in_changes_between_members_as_percent_of_their_mean_size": 5.3}, "RPBE against rev-vdW-DF2": {"on_each_member's_sign": {"agree": 3, "disagree": 0}, "on_each_pair's_order": {"agree": 3, "disagree": 0}, "mean_difference": 2.19, "mean_absolute_difference_as_percent_of_the_mean_size": 40.0, "mean_absolute_difference_in_changes_between_members_as_percent_of_their_mean_size": 22.2}}}]}